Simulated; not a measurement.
{"formula": "Cu2MnSnSe3S", "space_group": "Cm", "property": "magnetic ordering temperature, exchange couplings and magnons", "method": {"name": "r²SCAN fit to collinear orders' energies, with a classical Monte Carlo", "program": "The DFT code and UppASD 6.0.2", "known_error": "On insulators in our tests, it came within a quarter of the measured ordering temperature for 8 of 17, and was mostly too high."}, "notes": ["These values belong to the calculated collinear order, which may well not be the real one, and another order would have others.", "The couplings are from the energies of collinear orders, with the relaxed crystal held. 18 runs were made, in cells of up to 32 atoms. The k-meshes have 30 to 75 points.", "The Curie–Weiss temperature is much rougher than an ordering temperature, and can have the wrong sign where couplings compete.", "With the same couplings, quantum spins S would have mean-field and Curie–Weiss temperatures (S + 1)/S times as large as these classical ones.", "For Cr, Mn, Fe and Ni, r²SCAN's couplings are about 1.2 to 2.2 times too strong (judging by Alaei et al., arXiv:2504.15764). Classical spins order too low, which partly hides that in the temperature.", "The values leave out spin–orbit coupling.", "The remaining notes are on the crystal's structure and ground state.", "r²SCAN can choose the wrong magnetic order, or give one to a crystal that really has none."], "caution": "Some of these results are doubtful; see the notes after them.", "structure": {"cell": {"a": 8.043, "b": 8.057, "c": 6.906, "beta": 125.44}, "sites": [["Cu", "4b", 0, 0.2359, 0], ["Mn", "2a", 0.4776, 0, 0.4737], ["Sn", "2a", 0.9967, 0, 0.4867], ["Se", "2a", 0.604, 0, 0.211], ["Se", "4b", 0.1295, 0.2557, 0.7594], ["S", "2a", 0.1092, 0, 0.2205]], "relaxed_in": "r²SCAN", "starting_structure": "a calculated one from the Open Quantum Materials Database"}, "values": {"neel_temperature_K": null}, "ground_state": {"method": "r²SCAN", "program": "dft", "energy_above_hull_meV_per_atom": 30, "magnetic_order": "antiferromagnetic"}, "notes_on_the_results": {"notes": ["The fit is too poor for any of the figures below to be given as a value. Such a misfit comes from couplings of more than two spins, from orbitals that are filled differently in different orders, or from longer couplings than could be fitted.", "They are fitted to E = −Σ J e·e over pairs of unit vectors, so a positive J favours parallel spins. There are 6 couplings, out to 8.1 Å, which take in those of longer bonds. Of the couplings, 2 are too small to tell from none, and taken as none. The fit misses the energies by 0.88 meV per spin, where those energies span 13 meV per spin. The spins are Mn 5.0 μB, by the orders' net moments.", "The chief couplings in meV, each with the first atom's number of such neighbours and how their spins lie: Mn–Mn −0.94 (4 at 5.69 Å, half opposed), −0.64 (4 at 6.92 Å, half opposed), −2.35 (4 at 8.05 Å, opposed).", "All of one atom's couplings add up to: Mn +9.42 meV. In such a sum each counts as positive where it favours this order. In the model, parallel spins lie 13 meV per spin above this order, with the structure held.", "Cooled in UppASD, the model ends in a spiral or canted state, 0.08 meV per spin below this order. That gain is 1.7% of the cooled state's energy. In that state the Mn–Mn pairs at 5.69 Å that are opposed in this order have a mean cosine of +0.99, and the Mn–Mn pairs at 5.69 Å that are parallel in this order have a mean cosine of −0.99. The gain is under twice what the fit misses its own energies by, so it doesn't show which state is really lower.", "In a classical Monte Carlo (UppASD) the cooled state orders at 19 K, against 37 K in mean field. That state isn't the collinear order that was calculated. The Curie–Weiss temperature is −61 K.", "The remaining notes are on the crystal's structure and ground state.", "Calculated moments can open a gap as narrow as this crystal's in one that is really a metal, as r²SCAN's do in TaSe₂, though a real gap may also be wider."]}, "run_times": {"this_property": ["r²SCAN single point, 18 runs (spin-polarised): from 25 s (16 atoms, 60 k-points) to 97 s (32 atoms, 30 k-points) on 16 vCPUs (AMD EPYC), summing to 13 min.", "UppASD, classical Heisenberg Monte Carlo temperature scan with the model's ground state (2 spins and 12 couplings per cell, supercells of some thousands of spins): 50 s on 16 vCPUs (AMD EPYC).", "Together these used 3.7 vCPU-hours."]}}